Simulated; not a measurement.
{"formula": "La2Cu2O5", "space_group": "C2/m", "property": "band gap and magnetic moments under pressure", "method": {"name": "r²SCAN, from cells of slightly less and more volume with the shape and atoms relaxed, at 0 K", "program": "dft", "known_error": "In our tests of r²SCAN on nine mostly stiff crystals without moments, the gap's dE/d ln V was on average 1.0 eV from the measured one and its dE/dP 7 meV per GPa, though a soft crystal's error per GPa can be many times that, and those tests say nothing of a magnet's slopes."}, "notes": ["The remaining notes are on the crystal's structure and ground state.", "r²SCAN can choose the wrong magnetic order, or give one to a crystal that really has none."], "caution": "Some of these results are doubtful; see the notes after them.", "structure": {"cell": {"a": 13.105, "b": 4.032, "c": 5.105, "beta": 110.34}, "sites": [["La", "4i", 0.3811, 0, 0.6791], ["Cu", "4i", 0.0955, 0, 0.7923], ["O", "2a", 0, 0, 0], ["O", "4i", 0.185, 0, 0.5765], ["O", "4i", 0.4123, 0, 0.2077]], "relaxed_in": "r²SCAN", "starting_structure": "a calculated one from the Alexandria database"}, "values": {"gap_slope_with_pressure_meV_per_GPa": 2.9, "gap_slope_with_log_volume_eV": -0.35, "least_direct_gap_slope_with_log_volume_eV": -0.6, "log_moment_slope_with_log_volume": 0.01, "hydrostatic_bulk_modulus_GPa": 118}, "ground_state": {"method": "r²SCAN", "program": "dft", "energy_above_hull_meV_per_atom": 26, "band_gap_eV": 0.97, "magnetic_order": "antiferromagnetic"}, "notes_on_the_results": {"notes": ["With 2% less and more volume (steps of 0.02 in ln V), and the shape and atoms relaxed, in the same magnetic order, the pressure changes by +2.45 and −2.28 GPa, which is a bulk modulus of 118 GPa. Each 1% of volume changes a by 0.22%, b by 0.31% and c by 0.28%, and the angles too.", "The r²SCAN gap changes by +7 meV when squeezed and by −7 meV when stretched, so dE/d ln V is −0.35 eV and dE/dP is 2.9 meV per GPa.", "The least direct gap changes by +12 meV when squeezed and by −12 meV when stretched, so its dE/d ln V is −0.60 eV and its dE/dP is 5.1 meV per GPa.", "The integral of the spin density's size, which is 0.16 μB per atom, changes by −0.03% when squeezed and by 0.00% when stretched, so d ln m/d ln V is 0.01.", "A slope of under 1 eV in the volume is within the method's error, so even its sign is unsure.", "The remaining notes are on the crystal's structure and ground state.", "Another structure of this formula, a measured one (COD 2005541) in space group Pbam, lies 10 meV per atom below the crystal.", "Without a U, the gap in r²SCAN of a compound with moments on an open d shell can be several times too narrow."]}, "run_times": {"this_property": ["r²SCAN relaxation in a fixed cell, 11 runs (18 atoms, 160 k-points, spin-polarised): from 31 s (2 steps) to 63 s (5 steps) on 16 vCPUs (AMD EPYC), summing to 8.1 min.", "r²SCAN single point with band energies, 3 runs (18 atoms, 160 k-points, spin-polarised): from 28 s to 31 s (both of those: bands at 71 k-points) on 16 vCPUs (AMD EPYC), summing to 90 s.", "Together these used 2.6 vCPU-hours."]}}